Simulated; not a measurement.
{"series": "F (off-centre in a vacancy of Ir) paired with another guest in Ir", "what_changes": "the other guest", "about": "These values are gathered from the members' own records, and the series may have further members that aren't given here. A pair of members is compared in the methods that have both. The methods disagree on it if two put it in opposite orders, each by more than any stated margin, and it's otherwise too close to tell if one is within that margin. Signs are counted likewise. A percentage is null where the mean size is within the margin. Agreement between methods doesn't show that they're right.", "quantities": [{"quantity": "the greatest binding energy among the forms calculated, positive where the two attract, in eV", "methods_and_checks": ["Plane-wave PAW DFT in VASP 6.6.1, at 0 K and with no zero-point energy, in one periodic supercell of the ideal crystal. The learned potential PET-MAD proposed starts, and r²SCAN relaxed them. PBEsol and RPBE are single points on those structures, scaled to each one's own volume, and might themselves prefer others. All three share r²SCAN's corrections for a denser k-mesh and for elastic images. Against five measured pairs of substitutional metals in Cu and Ag, r²SCAN's mean error is 0.03 eV (29%), and it missed our mark on their differences, so close members may be out of order. It binds six measured pairs with interstitial guests in Nb and Ta 8 to 80% too weakly, which met our mark for two interstitials, and missed it for an interstitial with a substitutional guest. Compounds haven't been checked. In three tests in Al and Cu, a larger cell moved r²SCAN's values by 0.001 to 0.08 eV (2 to 60%)."], "members": [{"member": "Al (in place of Ir)", "note": "r²SCAN's are 1.81 Å apart. Its own record lists doubts.", "r²SCAN": 1.007, "PBEsol": 0.883, "RPBE": 0.912}, {"member": "C (between the sites)", "note": "r²SCAN's are 1.36 Å apart. Its own record lists doubts.", "r²SCAN": 1.458, "PBEsol": 1.472, "RPBE": 1.226}, {"member": "O (off-centre in a vacancy of Ir)", "note": "r²SCAN's are 2.28 Å apart. Its own record lists doubts.", "r²SCAN": 1.489, "PBEsol": 1.365, "RPBE": 1.38}], "agreement": {"margin": 0.02, "all methods": {"on_each_member's_sign": {"agree": 3, "disagree": 0}, "on_each_pair's_order": {"agree": 2, "disagree": 1}}, "PBEsol against r²SCAN": {"on_each_member's_sign": {"agree": 3, "disagree": 0}, "on_each_pair's_order": {"agree": 2, "disagree": 1}, "mean_difference": -0.078, "mean_absolute_difference_as_percent_of_the_mean_size": 6.6, "mean_absolute_difference_in_changes_between_members_as_percent_of_their_mean_size": 28.6}, "RPBE against r²SCAN": {"on_each_member's_sign": {"agree": 3, "disagree": 0}, "on_each_pair's_order": {"agree": 3, "disagree": 0}, "mean_difference": -0.145, "mean_absolute_difference_as_percent_of_the_mean_size": 11.0, "mean_absolute_difference_in_changes_between_members_as_percent_of_their_mean_size": 28.4}}}, {"quantity": "the binding energy of the closest form calculated (r²SCAN's lowest of any within 0.15 Å of the least distance), positive where the two attract, in eV", "methods_and_checks": ["Plane-wave PAW DFT in VASP 6.6.1, at 0 K and with no zero-point energy, in one periodic supercell of the ideal crystal. The learned potential PET-MAD proposed starts, and r²SCAN relaxed them. PBEsol and RPBE are single points on those structures, scaled to each one's own volume, and might themselves prefer others. All three share r²SCAN's corrections for a denser k-mesh and for elastic images. Against five measured pairs of substitutional metals in Cu and Ag, r²SCAN's mean error is 0.03 eV (29%), and it missed our mark on their differences, so close members may be out of order. It binds six measured pairs with interstitial guests in Nb and Ta 8 to 80% too weakly, which met our mark for two interstitials, and missed it for an interstitial with a substitutional guest. Compounds haven't been checked. In three tests in Al and Cu, a larger cell moved r²SCAN's values by 0.001 to 0.08 eV (2 to 60%)."], "members": [{"member": "Al (in place of Ir)", "note": "r²SCAN's are 1.81 Å apart. Its own record lists doubts.", "r²SCAN": 1.007, "PBEsol": 0.883, "RPBE": 0.912}, {"member": "C (between the sites)", "note": "r²SCAN's are 1.36 Å apart. Its own record lists doubts.", "r²SCAN": 1.458, "PBEsol": 1.472, "RPBE": 1.226}, {"member": "O (off-centre in a vacancy of Ir)", "note": "r²SCAN's are 2.28 Å apart. Its own record lists doubts.", "r²SCAN": 1.489, "PBEsol": 1.365, "RPBE": 1.38}], "agreement": {"margin": 0.02, "all methods": {"on_each_member's_sign": {"agree": 3, "disagree": 0}, "on_each_pair's_order": {"agree": 2, "disagree": 1}}, "PBEsol against r²SCAN": {"on_each_member's_sign": {"agree": 3, "disagree": 0}, "on_each_pair's_order": {"agree": 2, "disagree": 1}, "mean_difference": -0.078, "mean_absolute_difference_as_percent_of_the_mean_size": 6.6, "mean_absolute_difference_in_changes_between_members_as_percent_of_their_mean_size": 28.6}, "RPBE against r²SCAN": {"on_each_member's_sign": {"agree": 3, "disagree": 0}, "on_each_pair's_order": {"agree": 3, "disagree": 0}, "mean_difference": -0.145, "mean_absolute_difference_as_percent_of_the_mean_size": 11.0, "mean_absolute_difference_in_changes_between_members_as_percent_of_their_mean_size": 28.4}}}]}